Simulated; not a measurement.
{"material": "amorphous Hf₅₇Ta₂₉Zr₁₄ oxide", "family": "optical oxide films and glasses", "design": {"base": "Hf", "second": "Ta", "second_percent": 29, "third": "Zr", "third_percent": 14, "fourth": null, "fourth_percent": 0}, "nominal_atomic_percent": {"Hf": 18.12, "O": 68.2, "Ta": 9.22, "Zr": 4.45}, "method": "One cell of this glass, which learned potentials quenched from the melt and DFT then relaxed. One cell's values scatter about the glass's. Springs kept the hot anions from pairing. So fast a quench leaves more disorder than a real glass has, and the composition may really crystallise or unmix. VASP then calculated the cells in r²SCAN+rVV10 at one k-point, without spin. A cell counts as relaxed if no force is over 0.15 eV/Å. A learned potential proposes how the ions follow a strain or a field, and directions in which it slides are pinned. That can leave one cell's modulus a fifth too high. The moduli are Voigt's averages, an upper bound. Neighbours are counted within 1.32 times the cation's usual distance to its three nearest anions, and their means are over the cations. The mean bond length averages each kind of bond's median. The formation energy is from the elements' crystals and molecules, whose runs had their own cutoff and k-meshes, with no correction. The electrons' responses are plain r²SCAN's. The spectrum is of independent electrons on a finer mesh, with the empty bands raised by HSE06's shift. Tauc's line is fitted where α is 30,000 to 200,000 per cm, and no gap is given where it ends well below the cells' lowest transitions. The index is at 633 nm, from ε∞ in a finite field, with that spectrum's dispersion.", "check_against_measurements": {"summary": "Against measurements on dense films and bulk glasses of oxides and oxynitrides, this method's mean error, and its root-mean-square error in a change, were: density 1% low and 5% (45 cases); Young's modulus 18% low and 21% (29 cases); index 1% high and 3% (34 cases); dielectric constant κ 3% low and 37% (76 cases); Tauc gap 13% low and 23% (31 cases, and 1 with no value). Over amorphous materials of all sorts, they were 1% high and 2% for 50 bond lengths, and 1% high and 13% for 53 coordination numbers. No formation energy or thermal conductivity was compared.", "properties": {"density": {"bar": "met", "least_change_taken_as_resolved": "12%"}, "Young's modulus": {"bar": "missed, with an error in a change of 21% (23% among films), against a bar of 11% and 64% for predicting no change", "least_change_taken_as_resolved": "26%"}, "refractive index": {"bar": "missed, with an error in a change of 4.1% among films, against a bar of 3.5% and 19% for predicting no change", "least_change_taken_as_resolved": "7%"}, "dielectric constant κ": {"bar": "missed, with an error in a change of 37% (45% among films), against a bar of 15% and 90% for predicting no change", "least_change_taken_as_resolved": "57%"}, "Tauc gap": {"bar": "missed, with an error in a change of 23%, against a bar of 9% and 39% for predicting no change", "least_change_taken_as_resolved": "26%"}, "mean bond length": {"bar": "missed, with an error in a change of 2.7% among films, against a bar of 2% and 22% for predicting no change", "least_change_taken_as_resolved": "4%"}, "mean coordination number": {"bar": "missed, with an error in a change of 13% (15% among films), against a bar of 10% and 69% for predicting no change", "least_change_taken_as_resolved": "17%"}}}, "atoms_in_the_cell": {"Hf": 18, "O": 69, "Ta": 10, "Zr": 4}, "density_g_per_cm3": 8.826, "youngs_modulus_gpa": 159.483, "mean_coordination": 6.469, "mean_bond_length_angstrom": 2.092, "formation_energy_ev_per_atom": -3.505, "static_dielectric_constant": 19.248, "refractive_index": 2.164, "tauc_gap_ev": 4.919, "bulk_modulus_gpa": 139.314, "shear_modulus_gpa": 60.908, "electronic_dielectric_constant": 4.524, "hse06_gap_between_levels_at_gamma_ev": 4.879, "failures": [], "structure_from_the_learned_potential": {"cubic_cell_side_angstrom": 10.732, "positions_angstrom": {"Hf": [[7.037, 1.607, 9.249], [8.588, 5.518, 4.791], [2.552, 1.887, 9.85], [10.02, 5.156, 7.794], [7.252, 8.028, 7.992], [2.84, 4.199, 3.462], [8.746, 0.621, 2.981], [6.154, 9.248, 0.198], [5.44, 4.877, 9.749], [5.328, 2.049, 1.323], [9.59, 9.901, 0.017], [1.35, 6.859, 5.731], [4.075, 0.638, 7.184], [0.588, 4.24, 0.131], [0.392, 10.083, 4.873], [8.149, 8.198, 2.833], [4.194, 7.56, 7.864], [0.96, 1.571, 2.179]], "O": [[4.39, 3.042, 10.521], [8.949, 0.768, 9.758], [3.68, 9.343, 6.808], [10.189, 6.119, 5.86], [4.15, 8.963, 0.814], [0.335, 2.943, 6.646], [1.445, 6.131, 0.997], [3.239, 6.534, 6.425], [4.884, 0.319, 2.746], [5.888, 0.49, 0.042], [8.563, 4.271, 6.623], [9.328, 9.524, 3.86], [6.137, 3.296, 5.565], [7.254, 6.373, 3.361], [0.847, 2.173, 0.163], [9.903, 0.093, 6.541], [3.62, 5.991, 9.173], [6.937, 5.942, 5.817], [8.234, 8.736, 6.38], [8.094, 1.652, 7.439], [0.167, 9.174, 9.391], [6.427, 7.835, 1.62], [6.643, 8.907, 4.06], [5.695, 0.035, 5.818], [9.555, 2.26, 1.862], [0.943, 8.668, 6.645], [2.642, 4.111, 5.584], [6.249, 4.307, 1.863], [1.711, 0.358, 6.266], [4.565, 6.138, 0.648], [8.039, 8.427, 10.036], [3.099, 0.071, 8.934], [10.531, 5.906, 9.773], [5.4, 1.491, 8.223], [6.973, 3.732, 8.777], [1.896, 8.467, 1.678], [6.039, 6.21, 8.21], [7.969, 9.937, 1.541], [2.03, 3.923, 9.505], [4.793, 4.202, 7.774], [1.861, 10.653, 3.338], [9.352, 4.877, 0.978], [3.819, 8.825, 3.806], [9.694, 7.765, 1.121], [8.676, 6.585, 8.429], [5.495, 8.466, 9.231], [3.835, 1.632, 5.4], [10.457, 1.074, 3.966], [1.516, 5.897, 3.726], [4.398, 2.895, 3.024], [2.576, 8.274, 9.074], [7.169, 5.809, 10.632], [9.664, 6.803, 3.371], [2.814, 2.378, 7.663], [1.761, 2.473, 3.93], [6.997, 1.915, 2.658], [5.717, 7.964, 6.499], [1.602, 3.728, 1.896], [10.537, 10.681, 1.524], [4.285, 5.74, 3.363], [10.018, 3.55, 9.107], [2.874, 0.908, 1.107], [7.152, 2.689, 0.304], [7.694, 0.82, 4.747], [1.168, 5.74, 7.515], [0.86, 0.795, 8.746], [7.187, 10.154, 8.155], [0.992, 8.259, 4.137], [8.496, 3.972, 3.587]], "Ta": [[1.895, 2.252, 5.797], [1.516, 9.727, 8.206], [0.66, 7.161, 2.538], [5.707, 6.041, 2.253], [8.865, 6.566, 10.446], [6.603, 4.482, 6.957], [3.325, 10.026, 2.297], [8.183, 3.549, 1.774], [8.021, 10.622, 6.449], [5.163, 9.068, 5.11]], "Zr": [[5.688, 1.778, 4.416], [2.94, 7.324, 0.14], [10.025, 1.824, 8.09], [2.849, 4.581, 7.679]]}}, "structure_relaxed_by_dft": {"cubic_cell_side_angstrom": 10.689, "positions_angstrom": {"Hf": [[6.989, 1.604, 9.216], [8.579, 5.476, 4.779], [2.539, 1.876, 9.804], [10.026, 5.092, 7.75], [7.242, 7.962, 7.931], [2.824, 4.189, 3.449], [8.708, 0.624, 2.955], [6.138, 9.202, 0.186], [5.411, 4.84, 9.731], [5.288, 2.028, 1.326], [9.543, 9.847, 0.017], [1.37, 6.816, 5.683], [4.044, 0.642, 7.145], [0.576, 4.208, 0.137], [0.389, 10.035, 4.844], [8.103, 8.158, 2.846], [4.179, 7.534, 7.822], [0.956, 1.565, 2.179]], "O": [[4.378, 3.044, 10.48], [8.897, 0.753, 9.716], [3.65, 9.309, 6.749], [10.188, 6.052, 5.832], [4.143, 8.923, 0.8], [0.344, 3.017, 6.688], [1.443, 6.098, 0.99], [3.262, 6.503, 6.372], [4.874, 0.301, 2.765], [5.866, 0.481, 0.038], [8.54, 4.219, 6.588], [9.29, 9.493, 3.844], [6.102, 3.361, 5.511], [7.211, 6.339, 3.388], [0.846, 2.142, 0.162], [9.868, 0.115, 6.52], [3.605, 5.974, 9.134], [7.003, 6.004, 5.869], [8.257, 8.69, 6.357], [8.038, 1.643, 7.401], [0.134, 9.111, 9.329], [6.403, 7.796, 1.619], [6.62, 8.894, 4.061], [5.672, 0.064, 5.811], [9.524, 2.252, 1.836], [0.936, 8.633, 6.589], [2.628, 4.105, 5.557], [6.215, 4.276, 1.875], [1.701, 0.37, 6.251], [4.535, 6.099, 0.652], [8.016, 8.383, 9.978], [3.077, 0.058, 8.891], [10.524, 5.874, 9.714], [5.35, 1.507, 8.202], [6.961, 3.73, 8.747], [1.886, 8.445, 1.651], [6.007, 6.179, 8.177], [7.932, 9.883, 1.52], [2.017, 3.902, 9.469], [4.778, 4.172, 7.751], [1.844, 10.609, 3.334], [9.332, 4.874, 0.981], [3.79, 8.758, 3.768], [9.678, 7.732, 1.112], [8.634, 6.5, 8.39], [5.476, 8.415, 9.184], [3.806, 1.648, 5.373], [10.406, 1.087, 3.964], [1.496, 5.858, 3.707], [4.377, 2.881, 3.012], [2.558, 8.245, 9.018], [7.135, 5.775, 10.605], [9.612, 6.775, 3.37], [2.797, 2.366, 7.631], [1.739, 2.475, 3.914], [6.968, 1.897, 2.623], [5.703, 7.961, 6.474], [1.613, 3.701, 1.878], [10.485, 10.633, 1.53], [4.258, 5.727, 3.374], [9.944, 3.521, 9.113], [2.894, 0.907, 1.102], [7.108, 2.686, 0.293], [7.66, 0.838, 4.722], [1.199, 5.757, 7.494], [0.848, 0.788, 8.716], [7.139, 10.096, 8.109], [0.987, 8.221, 4.106], [8.456, 3.939, 3.57]], "Ta": [[1.856, 2.262, 5.779], [1.492, 9.682, 8.155], [0.649, 7.14, 2.507], [5.682, 6.018, 2.258], [8.847, 6.52, 10.392], [6.588, 4.505, 6.952], [3.311, 9.974, 2.28], [8.141, 3.537, 1.755], [7.978, 10.572, 6.413], [5.116, 9.059, 5.091]], "Zr": [[5.667, 1.807, 4.409], [2.929, 7.285, 0.124], [9.959, 1.808, 8.074], [2.842, 4.565, 7.653]]}}, "run_times": ["melt and quench on the learned potential PET-MAD-S 1.6 (with VASP's single points, to correct its pressure), 6 runs (97 to 101 atoms): 3,270 to 6,404 s each on 4 vCPUs (AMD EPYC, Intel Xeon).", "r²SCAN+rVV10 relaxation in VASP, 6 runs (97 to 101 atoms): 345 to 1,127 s each on 16 vCPUs (AMD EPYC, Intel Xeon).", "r²SCAN response to a field in VASP, 4 runs (97 to 101 atoms): 866 to 1,710 s each on 16 vCPUs (AMD EPYC, Intel Xeon).", "r²SCAN+rVV10 force constants in VASP, 4 runs (97 to 101 atoms): 561 to 925 s each on 16 vCPUs (AMD EPYC).", "r²SCAN+rVV10 elastic constants in VASP, 6 runs (97 to 101 atoms): 819 to 1,344 s each on 16 vCPUs (AMD EPYC, Intel Xeon).", "HSE06 levels in VASP, 4 runs (97 to 101 atoms): 314 to 415 s each on 16 vCPUs (AMD EPYC).", "r²SCAN optical spectrum in VASP, 4 runs (97 to 101 atoms): 597 to 856 s each on 16 vCPUs (AMD EPYC, Intel Xeon)."]}